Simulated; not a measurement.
{"formula": "Ba2OClF", "space_group": "P3m1", "property": "refractive index and optical absorption", "method": {"name": "r²SCAN+rVV10 by independent particles, moved to HSE06's gap, without excitons, local fields, phonons or spin–orbit coupling", "program": "dft", "known_error": "In our tests on 54 crystals with direct gaps over 1.2 eV, it missed the refractive index measured below the gap by 3% on average, while Abbe numbers were about a quarter too high, and absorption near the edge was often only half the measured."}, "notes": ["The remaining notes are on the crystal's structure and ground state.", "The gap in r²SCAN+rVV10 is typically 20 to 30% too narrow, by our tests."], "values": {"refractive_index_at_long_wavelengths": 1.73, "electronic_permittivity": 3.0, "refractive_index_at_589_nm": 1.76, "refractive_index_at_589_nm_by_polarisation": {"across c": 1.75, "along c": 1.78}, "birefringence_at_long_wavelengths": 0.024, "birefringence_at_589_nm": 0.025, "abbe_number": 40, "onset_of_direct_absorption_at_1_per_μm_eV": 5.13, "onset_above_band_gap_eV": 0.42, "onset_of_direct_absorption_at_10_per_μm_eV": 5.42, "direct_absorption_at_589_nm_per_μm": 0, "efficiency_of_an_ideal_solar_cell_0.5_μm_thick_by_direct_absorption_percent": 0.0}, "structure": {"cell": {"a": 4.368, "c": 7.459}, "sites": [["Ba", "1a", 0, 0, 0], ["Ba", "1b", "1/3", "2/3", 0.4254], ["O", "1a", 0, 0, 0.3271], ["Cl", "1c", "2/3", "1/3", 0.7261], ["F", "1b", "1/3", "2/3", 0.062]], "relaxed_in": "r²SCAN+rVV10", "starting_structure": "a calculated one from the Alexandria database"}, "ground_state": {"method": "r²SCAN+rVV10", "program": "dft", "energy_above_hull_meV_per_atom": 20, "magnetic_order": "none"}, "notes_on_the_results": {"notes": ["Every transition is moved up by 1.04 eV, which makes the least direct gap 5.01 eV, as in HSE06. The band gap in HSE06 is 4.71 eV, and without phonons nothing is absorbed between the two.", "The transition across r²SCAN+rVV10's least direct gap, at Γ, is weak: its Kane energy 2|p|²/m is 0.39 eV, as a mean over polarisations (0.00 across c and 1.2 along c). The first transition at that point whose mean Kane energy is 1 eV or more lies 0.42 eV higher.", "Some polarisation reaches 1 per μm at 5.09 eV, and at 5.18 eV all of them do, a spread of 0.10 eV. By axis, it is first reached at 5.18 eV across c and 5.09 eV along c.", "Up to 12 eV, the mean ε₂, smoothed by 0.1 eV, has 5 peaks, of which the lowest in energy and the most prominent are 1.4 at 6.0 eV, 3.3 at 8.6 eV, 4.0 at 10.2 eV and 3.7 at 11.2 eV.", "The onsets share the error of HSE06's gap. In our tests on crystals other than halides to which it gave 4 to 6 eV, HSE06 missed 14 measured band gaps by 0.4 eV on average, nearly always too narrow, and 28 edges of absorption by as much, either way."]}, "run_times": {"this_property": ["HSE06 single point with band energies (5 atoms, 75 k-points, bands at 7 k-points): 11 s on 16 vCPUs (AMD EPYC).", "r²SCAN+rVV10 single point with independent-particle optics (5 atoms, 196 k-points, 54 bands, k·p interpolation between the k-points): 27 s on 4 vCPUs (Intel Xeon).", "r²SCAN+rVV10 single point with independent-particle optics (5 atoms, 196 k-points, 1 k-point for the optics, 23 empty bands): 16 s on 4 vCPUs (Intel Xeon).", "Together these used 5.8 vCPU-minutes."]}}